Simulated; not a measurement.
{"formula": "C8H6EuNO8", "space_group": "P-1", "property": "orbital make-up of the electronic states", "method": {"name": "r²SCAN+rVV10, with Löwdin's projections of the states", "program": "our DFT code", "known_error": "In our tests on 61 crystals, our DFT code and VASP agreed within 0.05 eV on a centre and 1 point on a share nine times in ten, but another choice of orbitals often changes a share by 10 to 60% of itself, and typically moves a centre by 0.1 eV, or by 0.3 for an early metal's d and 0.7 for a metal's p."}, "notes": ["Our DFT code projects the states on free atoms' orbitals, made orthogonal by Löwdin's method, and our own script averages over energy, so counts and shares are approximate.", "A shell's centre is the mean energy of the middle 80% of its filled states, over all its element's atoms, and its marks are the means around their 10% and 90% points. Its count includes its share of the bonds, so a formally empty shell has one too.", "Energies are from the valence-band top, and states are counted down to −12 eV. A shell may have gaps between its marks, so its centre is a mean and needn't be a level. Weight in a distant band can pull a mark far out, and the centre too.", "The shares of the highest filled and the lowest empty state are means over any states that are degenerate with them. Those within 0.3 eV can differ, since a flatter band nearby can outweigh that state.", "The rest of the states lies in shells that aren't named, such as most elements' outer s, or in no orbital, as between the atoms. Most metals' empty p shells aren't projected on, so their neighbours' counts and shares take in part of that weight.", "The d shell of Eu is wide enough to take in part of the neighbours' states, so its weight in the filled states can be too high.", "These states are calculated without spin–orbit coupling, which would split Eu 4f.", "The remaining notes are on the crystal's structure and ground state.", "r²SCAN puts Eu's filled 4f levels too high, which narrows the gap of a compound of divalent Eu or closes it, and its volume can be 5% too small. It also binds trivalent Eu too weakly, by about 0.6 eV for each Eu atom beyond its usual error, in our test against measurement.", "Beside the open 4f shell of trivalent Ce, Eu or Yb, the gap in r²SCAN+rVV10 usually opens at the 4f levels, and was 4 to 8 times too narrow in our tests on five oxides.", "r²SCAN+rVV10 can choose the wrong magnetic order, or give one to a crystal that really has none."], "caution": "Some of these results are doubtful; see the notes after them.", "structure": {"cell": {"a": 8.365, "b": 8.031, "c": 8.739, "alpha": 107.49, "beta": 113.25, "gamma": 89.42}, "sites": [["N", "2i", 0.0919, 0.3637, 0.2843], ["H", "2i", 0.0729, 0.1777, 0.8806], ["H", "2i", 0.1059, 0.6178, 0.6286], ["H", "2i", 0.2828, 0.3459, 0.1882], ["H", "2i", 0.3315, 0.7947, 0.9279], ["H", "2i", 0.3792, 0.8031, 0.5426], ["H", "2i", 0.3658, 0.6012, 0.4648], ["Eu", "2i", 0.3425, 0.2358, 0.6173], ["C", "2i", 0.0265, 0.2196, -0.0161], ["C", "2i", 0.0504, 0.9192, 0.5068], ["C", "2i", 0.0774, 0.6665, 0.7434], ["C", "2i", 0.147, 0.8231, 0.0474], ["C", "2i", 0.1444, 0.3133, 0.1511], ["C", "2i", 0.1984, 0.7622, 0.909], ["C", "2i", 0.2744, 0.9374, 0.2242], ["C", "2i", 0.459, 0.4376, 0.0307], ["O", "2i", 0.0396, 0.229, 0.5699], ["O", "2i", 0.2128, 0.0438, 0.3184], ["O", "2i", 0.2133, 0.9499, 0.5938], ["O", "2i", 0.2118, 0.4359, 0.4468], ["O", "2i", 0.3578, 0.3064, 0.9135], ["O", "2i", 0.4348, 0.9231, 0.2665], ["O", "2i", 0.4328, 0.711, 0.4848], ["O", "2i", 0.5023, 0.4781, 0.1937]], "relaxed_in": "r²SCAN+rVV10", "starting_structure": "a measured one from the Crystallography Open Database"}, "values": {"filled_shells": {"N 2p": {"electrons_per_atom": 2.6, "centre_eV": -6.85, "lower_mark_eV": -11.4, "upper_mark_eV": -2.4}, "H 1s": {"electrons_per_atom": 0.6, "centre_eV": -6.03, "lower_mark_eV": -9.6, "upper_mark_eV": -3.5}, "Eu 5d": {"electrons_per_atom": 1.1, "centre_eV": -4.18, "lower_mark_eV": -7.5, "upper_mark_eV": -0.9}, "Eu 4f": {"electrons_per_atom": 6.2, "centre_eV": -0.91, "lower_mark_eV": -1.6, "upper_mark_eV": -0.3}, "C 2p": {"electrons_per_atom": 2.5, "centre_eV": -5.29, "lower_mark_eV": -10.3, "upper_mark_eV": -1.1}, "O 2p": {"electrons_per_atom": 4.7, "centre_eV": -3.15, "lower_mark_eV": -7.0, "upper_mark_eV": -0.6}}, "shares_within_0.3_eV_of_the_valence_band_top_percent": {"O 2p": 56, "Eu 4f": 22, "C 2p": 14, "N 2p": 3, "Eu 5d": 1, "the rest": 5}, "shares_within_0.3_eV_of_the_conduction_band_bottom_percent": {"Eu 4f": 84, "O 2p": 12, "C 2p": 1, "Eu 5d": 1, "the rest": 1}, "shares_of_the_highest_filled_state_percent": {"O 2p": 61, "Eu 4f": 22, "C 2p": 11, "the rest": 5}, "shares_of_the_lowest_empty_state_percent": {"Eu 4f": 92, "O 2p": 5, "C 2p": 1, "the rest": 1}, "other_spins_edge_below_the_valence_band_top_eV": 0.16, "other_spins_edge_above_the_conduction_band_bottom_eV": 2.67, "top_and_bottom_have_opposite_spins": false}, "ground_state": {"method": "r²SCAN+rVV10", "program": "our DFT code", "energy_above_hull_meV_per_atom": 221, "magnetic_order": "ferromagnetic", "kind_of_order_is_decided_in_this_method": false}, "notes_on_the_results": {"notes": ["What a shell has below the lowest energy that is counted, as in the 2s bands of N, O and F, is left out, so its count can be short. That limit may run through a band here, so the marks and centres of N 2p and C 2p may depend on it.", "The remaining notes are on the crystal's structure and ground state.", "Its volume ends 5% smaller than in the measured structure from which it began.", "Its Eu has a moment of about 6 μB, which marks it as trivalent, or nearly so. The real trivalent ion has no moment in its ground state, since its orbital moment, which is left out here, cancels its spin. r²SCAN+rVV10 also puts its one empty majority-spin 4f level at or just above the Fermi level, which closes any real gap or makes it far too narrow.", "The magnetic order is undecided, since the lowest states are too close to rank with confidence."]}, "run_times": {"this_property": ["Our DFT code, r²SCAN+rVV10 single point with density of states (48 atoms, 4×4×4 k-mesh, 8×8×8 k-mesh for the density of states, spin-polarised): 9.7 min on 16 vCPUs (AMD EPYC)."]}}